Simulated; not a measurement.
{"formula": "SrAg2ZnSn", "space_group": "Imm2", "property": "relaxed structure and formation energy", "method": {"name": "r²SCAN", "program": "dft", "known_error": "On alloys and other crystals with few anions or none in our tests, it missed measured formation enthalpies by 0.05 eV per atom and volumes by 1.5% on average. Its competing phases and elements may have used any of our builds. Put on one zero, their energies agreed within 0.13 meV per atom in nine of ten, but about one magnetic run in fifty ended in another state."}, "notes": ["A learned potential took the relaxation's first steps, and DFT finished it. No distortion of lower symmetry was looked for, except any that an order of spins or orbitals brings, so the crystal may be unstable against one.", "The values with spin–orbit coupling rest on a further run, with no atom moved. All the others leave it out.", "The hull is built from a list of measured and predicted phases of these elements, in the same method. Most of those were relaxed by a learned potential and then loosely by DFT, which in a few left the potential's cell as it was.", "In our tests the cohesive energies of 22 transition metals missed by 0.4 eV per atom on average, and a compound carries its elements' errors in proportion.", "The states at the Fermi level are averaged over about 0.1 eV.", "A label such as Ag1 counts that element's sites, in the structure's order.", "The formation energy is relative to fcc Sr (ferromagnetic in r²SCAN, unlike the real metal; the moments lower that metal by about 8 meV per Sr atom), fcc Ag, hcp Zn and grey Sn.", "Our list of phases has no other structure of this formula, so none was compared.", "r²SCAN puts grey tin, the reference for Sn, about 0.1 eV per atom too far below white tin, the metal (against the real difference in Mehl et al., arXiv:2010.07168). So a metal's formation energy can be about 0.1 eV too high for each Sn atom, as our fit to measured intermetallics also finds, with a wide scatter. That changes its energy above the hull only where elemental Sn is a competing phase."], "values": {"formation_energy_eV_per_atom": -0.299, "energy_above_hull_meV_per_atom": 73, "cohesive_energy_eV_per_atom": 2.75, "band_gap_eV": 0.0, "states_at_fermi_level_per_eV_per_atom": 0.3, "unenhanced_sommerfeld_coefficient_mJ_per_K2_per_mol_of_atoms": 0.71, "density_g_per_cm3": 6.91, "volume_Å3_per_atom": 23.43, "magnetic_order": "none", "formation_energy_with_spin_orbit_eV_per_atom": -0.299, "band_gap_with_spin_orbit_eV": 0.0, "states_at_fermi_level_with_spin_orbit_per_eV_per_atom": 0.3, "dimensions_of_bonding": 3, "is_polar": true, "nearest_neighbours_Å": {"Ag–Zn": 2.56, "Zn–Sn": 2.7, "Sr–Ag": 3.45}, "neighbours": {"Sr": "8 Ag (4 at 3.45, 2 at 3.50 and 2 at 3.76 Å), 4 Zn at 3.48 Å and 4 Sn (2 at 3.61 and 2 at 3.64 Å)", "Ag1": "1 Zn at 2.56 Å, 2 Sn at 2.80 Å, 2 Ag at 2.84 Å and 4 Sr at 3.45 Å", "Ag2": "2 Zn at 2.67 Å, 2 Ag at 2.84 Å, 4 Sn at 3.23 Å and 4 Sr (2 at 3.50 and 2 at 3.76 Å) [distorted cuboctahedron]", "Zn": "3 Ag (1 at 2.56 and 2 at 2.67 Å), 2 Sn at 2.70 Å and 4 Sr at 3.48 Å", "Sn": "2 Zn at 2.70 Å, 6 Ag (2 at 2.80 and 4 at 3.23 Å) and 4 Sr (2 at 3.61 and 2 at 3.64 Å) [distorted cuboctahedron]"}, "lowest_mixture_of_other_formulas": [{"formula": "SrZnSn", "space_group": "P6_3/mmc", "share_of_atoms": 0.6, "formation_energy_eV_per_atom": -0.62, "structure_is_from": "the Materials Project"}, {"formula": "Ag", "share_of_atoms": 0.4}], "energy_above_that_mixture_meV_per_atom": 73}, "structure": {"cell": {"a": 4.504, "b": 4.608, "c": 11.285}, "sites": [["Sr", "2a", 0, 0, 0], ["Ag", "2a", 0, 0, 0.3906], ["Ag", "2b", 0, 0.5, 0.7369], ["Zn", "2a", 0, 0, 0.6171], ["Sn", "2b", 0, 0.5, 0.2496]], "relaxed_in": "r²SCAN", "before_relaxation": {"source": "a calculated one from the Alexandria database", "space_group": "Imm2", "cell": {"a": 4.492, "b": 4.585, "c": 11.674}, "sites": [["Sr", "2a", 0, 0, 0], ["Ag", "2a", 0, 0, 0.3917], ["Ag", "2b", 0, 0.5, 0.7351], ["Zn", "2a", 0, 0, 0.6127], ["Sn", "2b", 0, 0.5, 0.2497]]}}, "notes_on_the_results": {"notes": ["No lower state came from starting with parallel spins."]}, "run_times": {"relaxation_and_ground_state": ["The learned potential PET-MAD, first guess at the structure, which DFT may not use (5 atoms): 12 s on 4 vCPUs (AMD EPYC).", "r²SCAN single point, 5 runs (5 atoms): from 6 s (256 k-points, light settings) to 17 s (256 k-points, spin-polarised, light settings) on 4 vCPUs, summing to 59 s.", "r²SCAN relaxation (5 atoms, 320 k-points, 6 steps): 16 s on 4 vCPUs (AMD EPYC).", "r²SCAN single point with band energies (5 atoms, 432 k-points, bands at 326 k-points): 23 s on 4 vCPUs (AMD EPYC).", "r²SCAN single point with density of states (5 atoms, 147 k-points, 1,176-point k-mesh for the density of states): 11 s on 4 vCPUs (AMD EPYC).", "r²SCAN+SOC single point with density of states (5 atoms, 147 k-points, 1,176-point k-mesh for the density of states): 19 s on 16 vCPUs (AMD EPYC).", "Together these used 13 vCPU-minutes."]}}